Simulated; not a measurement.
{"formula": "VNi8B2", "space_group": "C2/m", "property": "relaxed structure and formation energy", "method": {"name": "r²SCAN", "program": "dft", "known_error": "On alloys and other crystals with few anions or none in our tests, it missed measured formation enthalpies by 0.05 eV per atom and volumes by 1.5% on average. Its competing phases and elements may have used any of our builds. Put on one zero, their energies agreed within 0.13 meV per atom in nine of ten, but about one magnetic run in fifty ended in another state."}, "notes": ["A learned potential took the relaxation's first steps, and DFT finished it. No distortion of lower symmetry was looked for, except any that an order of spins or orbitals brings, so the crystal may be unstable against one.", "The hull is built from a list of measured and predicted phases of these elements, in the same method. Most of those were relaxed by a learned potential and then loosely by DFT, which in a few left the potential's cell as it was.", "In our tests the cohesive energies of 22 transition metals missed by 0.4 eV per atom on average, and a compound carries its elements' errors in proportion.", "The states at the Fermi level are averaged over about 0.1 eV.", "A label such as Ni1 counts that element's sites, in the structure's order.", "The formation energy is relative to bcc V, ferromagnetic fcc Ni and α-rhombohedral B.", "Our list of phases has no other structure of this formula, so none was compared."], "structure": {"cell": {"a": 6.357, "b": 9.31, "c": 3.794, "beta": 104.31}, "sites": [["V", "2a", 0, 0, 0], ["Ni", "4g", 0, 0.2507, 0], ["Ni", "4i", 0.388, 0, 0.1972], ["Ni", "8j", 0.196, 0.1304, 0.5843], ["B", "4h", 0, 0.3191, 0.5]], "relaxed_in": "r²SCAN", "before_relaxation": {"source": "a calculated one from the Alexandria database", "space_group": "C2/m", "cell": {"a": 6.419, "b": 9.401, "c": 3.838, "beta": 104.25}, "sites": [["V", "2a", 0, 0, 0], ["Ni", "4g", 0, 0.2516, 0], ["Ni", "4i", 0.3884, 0, 0.1978], ["Ni", "8j", 0.1956, 0.1305, 0.5842], ["B", "4h", 0, 0.3189, 0.5]]}}, "values": {"formation_energy_eV_per_atom": -0.186, "energy_above_hull_meV_per_atom": 85, "cohesive_energy_eV_per_atom": 5.12, "band_gap_eV": 0.0, "states_at_fermi_level_per_eV_per_atom": 0.56, "unenhanced_sommerfeld_coefficient_mJ_per_K2_per_mol_of_atoms": 1.32, "density_g_per_cm3": 8.28, "volume_Å3_per_atom": 9.89, "magnetic_order": "none", "dimensions_of_bonding": 3, "is_polar": false, "nearest_neighbours_Å": {"Ni–B": 2.0, "V–Ni": 2.33}, "neighbours": {"V": "12 Ni at 2.33 to 2.56 Å [cuboctahedron]", "Ni1": "2 B at 2.00 Å (143° apart), 1 V at 2.33 Å and 8 Ni at 2.44 to 2.59 Å", "Ni2": "2 B at 2.06 Å (109° apart), 8 Ni at 2.31 to 2.64 Å and 1 V at 2.39 Å", "Ni3": "2 B at 2.09 and 2.13 Å (109° apart), 8 Ni at 2.41 to 2.64 Å and 2 V at 2.55 and 2.56 Å", "B": "8 Ni at 2.00 to 2.13 Å [BNi₈ square antiprism]"}, "shortest_distances_of_other_pairs_Å": {"V–V": 3.79}, "lowest_mixture_of_other_formulas": [{"formula": "V3Ni20B6", "space_group": "Fm-3m", "share_of_atoms": 0.879, "formation_energy_eV_per_atom": -0.308, "structure_is_from": "the Materials Project"}, {"formula": "Ni", "share_of_atoms": 0.121}], "energy_above_that_mixture_meV_per_atom": 85}, "notes_on_the_results": {"notes": ["No lower state came from starting with parallel or opposed spins."]}, "run_times": {"relaxation_and_ground_state": ["The learned potential PET-OMat, first guess at the structure, which DFT may not use (11 atoms): 11 s on 4 vCPUs (AMD EPYC).", "r²SCAN single point, 4 runs (11 atoms): from 25 s (324 k-points, light settings) to 29 s (360 k-points, light settings) on 4 vCPUs (Intel Xeon), summing to 1.8 min.", "r²SCAN single point, 8 runs: from 7 s (11 atoms, 324 k-points, spin-polarised, light settings) to 32 s (22 atoms, 162 k-points, spin-polarised, light settings) on 16 vCPUs (AMD EPYC), summing to 1.8 min.", "r²SCAN relaxation (11 atoms, 360 k-points, 6 steps): 17 s on 16 vCPUs (Intel Xeon).", "r²SCAN single point with band energies (11 atoms, 441 k-points, bands at 610 k-points): 13 s on 16 vCPUs (AMD EPYC).", "Together these used 44 vCPU-minutes."]}}